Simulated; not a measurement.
{"material": "amorphous SiO₂/largely crystalline HfO₂ with an oxide layer of 75% Y and 25% Mg", "family": "dipole layers between amorphous silica and largely crystalline hafnia", "design": {"dopant": "Mg", "codopant": "Y", "share": 75}, "added_cations_1e14_per_cm2": {"Mg": 1.81, "Y": 5.44}, "method": "Learned potentials made this structure. NEP89 quenched the two films, and PET-MAD relaxed them, and then, with every mass set to 25 u, melted the middle of the stack at 5000 K, held it at 3200 K for 4.5 ps, cooled it to 1400 K in 9 ps and then to 100 K, and relaxed it. r²SCAN at 500 eV (PAW, Γ point, dipole correction) then relaxed it for up to 12 steps, towards 0.12 eV/Å. Atoms tagged 0 stayed where the potentials put them, and those tagged 2 moved as one body. The undoped stacks' and crystalline oxides' values were calculated beforehand in the DFT code, with the same PAW files. A threshold shift is the vacuum step of a blank, which is the same stack with a layer of HfO₂, less this stack's.", "check_against_measurements": "This method missed its check: for six elements, differences between mean shifts were 0.32 V off, where 0.25 was allowed and predicting no change gives 0.44. That supports a large change's direction, and not its size. The other quantities are unchecked. Measured with Y alone, in other stacks: −0.14 V for 0.1 nm of its oxide, and −0.22 V for 0.7 nm (Zheng et al., IEEE Transactions on Electron Devices, 2022).", "limits": "There is no silicon channel, gate metal or fixed charge, and the layer was put at the interface by hand. The potentials have no explicit long-range electrostatics. PET-MAD's energies favour large dipoles more than r²SCAN's do, so it probably exaggerates differences between layers. The slab's free faces can set its gap. The melt's height is fixed by an assumed volume for each oxide, which the added thickness mostly repeats.", "note": "This is one small glass. Its step scatters from glass to glass by 0.6 to 1.2 V, depending on the layer, so only the mean of many is a prediction. A state's shares are as the DFT code divides it among the atoms, and another division would give other shares.", "zero_of_the_shifts": "The blank only adds HfO₂ to HfO₂, which should shift nothing, yet its vacuum step lies 0.26 ± 0.05 V from that of the stack with no layer, for an unknown cause. So the zero of these shifts is unsure by about that much, and those from the blank were mostly more negative than the measured ones.", "threshold_shift_of_all_cells_V": {"mean": -0.417, "standard_error": 0.074, "cells": 127, "mean_from_the_stack_with_no_layer": -0.151}, "r2SCAN": {"vacuum_step_hafnia_less_silica_eV": -1.484, "slab_gap_eV": 4.16, "highest_filled_state_shares": {"Si": 0.03, "O": 0.95, "Hf": 0.0, "Y": 0.02, "Mg": 0.0}, "lowest_empty_state_shares": {"Si": 0.0, "O": 0.42, "Hf": 0.58, "Y": 0.0, "Mg": 0.0}, "threshold_shift_V": 0.066, "largest_force_left_eV_per_angstrom": 0.111, "dopants": {"Mg": {"effective_coordination_number": 4.46, "oxygen_bond_angstrom": 2.014, "share_of_its_oxygens_on_Si": 0.22, "share_of_its_oxygens_on_Hf": 0.89}, "Y": {"effective_coordination_number": 5.14, "oxygen_bond_angstrom": 2.263, "share_of_its_oxygens_on_Si": 0.5, "share_of_its_oxygens_on_Hf": 0.57}}, "Si_O_Si_bridges": 41, "oxygens_on_one_Si": 14, "O_O_bonds": 0}, "structure_from_the_learned_potentials": {"cell_angstrom": [10.5, 10.5, 29.0], "elements": "Si O O Si Si Si Si O O Si Si O Si O O O O O O Si O O Si O O O O Si O Si O Si O O O O O O Si O O O Si O Si O Si Si O Si O Si Si O O Si O O O O O O O Si O Si O O O O O O O O O Hf Hf Hf O O O Hf O Hf O Hf O Hf Hf Hf O O O Hf O O Hf Hf O O Hf Hf O O O Hf O O Hf O O Hf O O O O O Hf Hf O O Hf O O Hf O O Hf Hf O O O O O O O O O O O Hf O O O O Y O Y O Y Y Mg O O O O O O Y O O Mg Y", "tags": "0001100000110101011101100110010111110111010011111000110111100100101010101212122222122221221121121121212111221112112121221122122221112112112111221111111111111111111", "positions_angstrom": [[0.76, 0.581, 5.938], [4.452, 4.374, 8.104], [8.65, 3.185, 6.827], [0.601, 4.97, 12.864], [9.319, 3.985, 10.63], [4.683, 7.5, 6.637], [5.706, 1.906, 6.03], [0.191, 9.733, 6.645], [2.17, 0.05, 5.286], [8.631, 1.666, 6.238], [6.039, 7.101, 10.406], [4.418, 7.496, 10.408], [9.533, 9.768, 7.787], [0.252, 6.522, 13.219], [4.379, 6.017, 6.025], [0.144, 4.605, 11.35], [1.183, 1.844, 6.863], [1.726, 10.439, 11.092], [6.811, 7.832, 16.181], [8.496, 1.414, 12.134], [5.341, 3.475, 5.766], [5.614, 10.169, 9.558], [7.534, 1.559, 14.865], [3.704, 10.429, 7.54], [3.813, 7.754, 7.993], [5.269, 9.824, 12.329], [8.004, 4.621, 11.4], [9.352, 4.511, 7.431], [2.787, 3.875, 6.127], [9.168, 3.501, 16.45], [4.206, 8.718, 5.647], [6.464, 4.334, 11.876], [10.252, 9.884, 9.235], [5.75, 4.423, 13.316], [8.935, 2.151, 15.544], [7.542, 0.345, 11.348], [7.197, 1.58, 5.488], [6.837, 8.342, 11.035], [3.194, 4.377, 9.191], [5.817, 5.788, 11.327], [8.646, 0.603, 7.48], [3.586, 3.966, 10.705], [1.56, 3.396, 7.075], [2.054, 3.38, 8.62], [3.121, 7.409, 9.37], [2.226, 4.761, 13.216], [0.889, 7.959, 12.75], [4.317, 2.505, 11.026], [1.888, 8.379, 9.524], [7.62, 7.162, 7.786], [9.89, 1.242, 5.245], [4.726, 0.668, 8.571], [6.279, 9.891, 11.057], [3.759, 1.775, 12.304], [8.622, 8.436, 7.783], [0.843, 9.362, 10.332], [6.926, 6.652, 9.154], [4.039, 1.648, 9.661], [7.483, 2.105, 13.317], [9.582, 4.357, 9.027], [0.354, 4.46, 6.796], [0.061, 8.408, 11.414], [4.675, 0.869, 5.311], [4.265, 4.461, 6.48], [9.084, 2.411, 10.972], [3.661, 10.243, 5.915], [2.611, 5.877, 9.39], [8.454, 5.859, 7.202], [2.471, 7.781, 12.383], [5.608, 1.663, 7.648], [5.892, 3.027, 11.078], [6.298, 7.531, 6.899], [2.623, 6.413, 18.347], [6.548, 1.617, 23.753], [7.341, 0.332, 18.55], [5.11, 1.616, 22.227], [3.587, 10.444, 19.561], [10.365, 5.111, 22.223], [6.222, 10.365, 21.94], [8.993, 5.11, 23.691], [3.696, 6.871, 21.748], [10.36, 1.615, 22.224], [0.279, 3.799, 16.511], [5.108, 8.617, 22.233], [3.694, 10.369, 21.745], [7.695, 10.364, 23.325], [8.954, 3.356, 21.74], [1.756, 3.53, 14.972], [7.698, 6.863, 23.325], [7.699, 3.36, 23.323], [2.386, 1.582, 19.968], [10.189, 10.214, 17.915], [3.737, 8.621, 23.705], [1.139, 5.313, 17.741], [7.787, 5.572, 18.896], [8.948, 6.866, 21.74], [3.989, 7.022, 19.645], [8.942, 10.2, 19.541], [1.296, 8.616, 23.752], [10.05, 5.062, 20.061], [2.445, 6.866, 23.33], [6.015, 1.706, 18.056], [6.231, 3.364, 21.932], [4.964, 1.544, 20.044], [4.582, 7.29, 14.259], [3.619, 3.214, 19.612], [0.982, 3.363, 21.932], [6.554, 5.112, 23.753], [1.182, 8.734, 18.104], [6.671, 3.223, 19.079], [3.574, 2.682, 15.123], [2.447, 3.363, 23.326], [2.548, 8.66, 19.589], [2.237, 5.192, 16.032], [0.974, 6.865, 21.939], [5.022, 8.786, 20.114], [0.972, 10.366, 21.939], [9.136, 6.931, 19.617], [2.443, 10.367, 23.329], [8.989, 8.616, 23.695], [7.868, 8.404, 19.212], [6.805, 6.058, 17.048], [3.738, 1.616, 23.701], [3.703, 3.362, 21.744], [8.466, 3.698, 19.68], [6.223, 6.866, 21.942], [1.302, 5.113, 23.752], [10.359, 8.616, 22.225], [5.114, 5.113, 22.228], [2.259, 0.141, 17.886], [4.826, 10.422, 17.78], [10.28, 8.646, 20.103], [8.945, 10.366, 21.738], [4.532, 5.073, 20.083], [7.729, 10.458, 14.907], [6.549, 8.615, 23.755], [9.816, 1.591, 20.063], [5.3, 5.138, 16.273], [1.296, 1.619, 23.754], [1.402, 1.461, 15.691], [3.387, 0.96, 16.276], [6.344, 2.085, 15.872], [3.742, 5.114, 23.697], [8.988, 1.61, 23.698], [8.205, 4.738, 16.219], [10.197, 0.102, 14.873], [9.69, 0.796, 12.989], [3.901, 6.128, 12.609], [2.059, 8.281, 16.483], [3.094, 10.245, 12.713], [3.717, 6.846, 16.242], [6.201, 8.967, 18.338], [0.043, 3.871, 13.901], [4.113, 10.234, 14.919], [9.146, 2.926, 17.992], [1.836, 3.802, 18.812], [4.079, 2.433, 17.737], [0.88, 9.144, 13.863], [0.791, 1.785, 18.415], [10.42, 6.951, 18.017], [5.222, 7.156, 18.061], [5.286, 3.639, 15.038], [5.921, 9.028, 14.507]]}, "structure_after_r2SCAN": {"cell_angstrom": [10.5, 10.5, 29.0], "elements": "Si O O Si Si Si Si O O Si Si O Si O O O O O O Si O O Si O O O O Si O Si O Si O O O O O O Si O O O Si O Si O Si Si O Si O Si Si O O Si O O O O O O O Si O Si O O O O O O O O O Hf Hf Hf O O O Hf O Hf O Hf O Hf Hf Hf O O O Hf O O Hf Hf O O Hf Hf O O O Hf O O Hf O O Hf O O O O O Hf Hf O O Hf O O Hf O O Hf Hf O O O O O O O O O O O Hf O O O O Y O Y O Y Y Mg O O O O O O Y O O Mg Y", "tags": "0001100000110101011101100110010111110111010011111000110111100100101010101212122222122221221121121121212111221112112121221122122221112112112111221111111111111111111", "positions_angstrom": [[0.76, 0.581, 5.938], [4.452, 4.374, 8.104], [8.65, 3.185, 6.827], [0.588, 5.019, 12.79], [9.332, 3.993, 10.605], [4.683, 7.5, 6.637], [5.706, 1.906, 6.03], [0.191, 9.733, 6.645], [2.17, 0.05, 5.286], [8.631, 1.666, 6.238], [6.034, 7.103, 10.387], [4.419, 7.514, 10.396], [9.533, 9.768, 7.787], [0.239, 6.556, 13.212], [4.379, 6.017, 6.025], [0.131, 4.699, 11.278], [1.183, 1.844, 6.863], [1.746, 10.43, 11.03], [6.896, 7.869, 15.954], [8.557, 1.385, 12.032], [5.341, 3.475, 5.766], [5.653, 10.142, 9.485], [7.583, 1.583, 14.726], [3.704, 10.429, 7.54], [3.813, 7.754, 7.993], [5.289, 9.93, 12.219], [8.004, 4.586, 11.377], [9.352, 4.511, 7.431], [2.787, 3.875, 6.127], [9.234, 3.567, 16.208], [4.206, 8.718, 5.647], [6.463, 4.305, 11.811], [10.24, 9.908, 9.227], [5.754, 4.439, 13.242], [8.995, 2.19, 15.353], [7.619, 0.323, 11.217], [7.197, 1.58, 5.488], [6.824, 8.328, 11.061], [3.194, 4.379, 9.184], [5.812, 5.744, 11.225], [8.646, 0.603, 7.48], [3.595, 3.957, 10.689], [1.56, 3.396, 7.075], [2.054, 3.38, 8.62], [3.108, 7.416, 9.362], [2.217, 4.796, 13.083], [0.893, 7.969, 12.692], [4.301, 2.494, 11.022], [1.858, 8.367, 9.474], [7.62, 7.162, 7.786], [9.89, 1.242, 5.245], [4.726, 0.668, 8.571], [6.323, 9.903, 10.976], [3.698, 1.797, 12.296], [8.622, 8.436, 7.783], [0.837, 9.361, 10.295], [6.942, 6.67, 9.154], [4.031, 1.601, 9.682], [7.515, 2.091, 13.171], [9.582, 4.357, 9.027], [0.354, 4.46, 6.796], [0.045, 8.411, 11.369], [4.675, 0.869, 5.311], [4.265, 4.461, 6.48], [9.164, 2.411, 10.918], [3.661, 10.243, 5.915], [2.618, 5.878, 9.402], [8.454, 5.859, 7.202], [2.453, 7.752, 12.28], [5.608, 1.663, 7.648], [5.883, 2.984, 11.044], [6.298, 7.531, 6.899], [2.679, 6.481, 18.151], [6.581, 1.701, 23.527], [7.388, 0.392, 18.344], [5.143, 1.7, 22.001], [3.629, 10.514, 19.36], [10.399, 5.195, 21.997], [6.256, 10.448, 21.714], [9.026, 5.194, 23.465], [3.73, 6.955, 21.522], [10.393, 1.699, 21.998], [0.342, 3.867, 16.32], [5.141, 8.701, 22.007], [3.728, 10.453, 21.518], [7.729, 10.448, 23.099], [8.988, 3.439, 21.514], [1.817, 3.567, 14.807], [7.731, 6.947, 23.099], [7.732, 3.444, 23.097], [2.424, 1.663, 19.744], [10.224, 10.278, 17.657], [3.77, 8.705, 23.479], [1.199, 5.398, 17.521], [7.876, 5.634, 18.638], [8.982, 6.949, 21.514], [4.056, 7.096, 19.422], [9.0, 10.273, 19.3], [1.329, 8.7, 23.526], [10.111, 5.145, 19.84], [2.479, 6.949, 23.103], [6.071, 1.782, 17.897], [6.264, 3.448, 21.706], [5.008, 1.626, 19.837], [4.642, 7.34, 14.067], [3.641, 3.298, 19.393], [1.015, 3.447, 21.706], [6.587, 5.195, 23.527], [1.242, 8.799, 17.899], [6.748, 3.299, 18.898], [3.622, 2.712, 14.977], [2.48, 3.447, 23.1], [2.61, 8.723, 19.381], [2.317, 5.247, 15.838], [1.008, 6.949, 21.713], [5.075, 8.871, 19.897], [1.006, 10.45, 21.712], [9.191, 7.006, 19.384], [2.476, 10.45, 23.103], [9.022, 8.699, 23.469], [7.924, 8.475, 18.998], [6.876, 6.112, 16.825], [3.772, 1.7, 23.475], [3.737, 3.446, 21.518], [8.556, 3.75, 19.449], [6.256, 6.95, 21.715], [1.335, 5.197, 23.526], [10.393, 8.7, 21.999], [5.148, 5.197, 22.002], [2.3, 0.194, 17.698], [4.87, 10.502, 17.596], [10.336, 8.726, 19.872], [8.978, 10.45, 21.512], [4.581, 5.148, 19.864], [7.764, 10.486, 14.809], [6.582, 8.698, 23.529], [9.852, 1.684, 19.82], [5.346, 5.194, 16.118], [1.329, 1.703, 23.528], [1.446, 1.506, 15.545], [3.448, 0.999, 16.112], [6.409, 2.135, 15.736], [3.775, 5.198, 23.471], [9.022, 1.694, 23.472], [8.255, 4.789, 15.958], [10.238, 0.108, 14.817], [9.726, 0.751, 12.902], [3.903, 6.124, 12.484], [2.113, 8.328, 16.289], [3.097, 10.238, 12.651], [3.789, 6.916, 16.052], [6.256, 9.045, 18.139], [0.048, 3.881, 13.786], [4.174, 10.242, 14.793], [9.192, 2.992, 17.749], [1.875, 3.879, 18.59], [4.143, 2.507, 17.545], [0.93, 9.174, 13.778], [0.846, 1.868, 18.164], [10.474, 7.029, 17.789], [5.292, 7.24, 17.846], [5.321, 3.662, 14.944], [5.992, 9.059, 14.312]]}, "run_times": ["melt and quench of 2 cells with the learned potential PET-MAD, 64 runs (163 atoms): 2,088 to 6,359 s each on 4 vCPUs (AMD EPYC, Intel Xeon).", "r²SCAN relaxation, 127 runs (163 atoms): 118 to 863 s each on 16 vCPUs (AMD EPYC, Intel Xeon).", "HSE06 single point, 4 runs (163 atoms): 732 to 803 s each on 16 vCPUs (AMD EPYC, Intel Xeon)."]}